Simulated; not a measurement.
{"formula": "Sm2US5", "space_group": "Pnma", "property": "band gap", "method": {"name": "HSE06, without phonons or spin–orbit coupling", "program": "our DFT code", "known_error": "We have no test on such magnets, and in our tests on four magnetic dioxides of actinides HSE06 missed the measured gap by 0.3 eV on average."}, "notes": ["Real 4f levels can lie within the gap, and absorb light below it.", "HSE06 with spin–orbit coupling isn't set up here for magnets.", "Spin–orbit coupling, which is left out, splits a partly filled f shell, and may change this gap markedly.", "The remaining notes are on the crystal's structure and ground state.", "Sm is calculated as trivalent, with its 4f electrons held in the core, so their moment and levels are left out. Its PAW file is pslibrary's, regenerated with an added f projector that was set by agreement with VASP.", "Sm's empty 4f level may really lie below the conduction band, and narrow the gap.", "A partly filled 5f shell has several states in r²SCAN, and a calculation can end in one that is up to 0.1 eV per atom above the lowest, with another gap and another ranking of the magnetic orders.", "The ground state's moments on uranium are the spins alone, without the orbital moments that spin–orbit coupling brings. The real moments on uranium, and their order, may be quite different, or they may vanish.", "r²SCAN puts the filled 5f levels of uranium too high and the empty ones too low, so the real gap may be much wider than r²SCAN's.", "The ground state's band edges weren't searched for again with spin–orbit coupling, so its gap with that may be too wide. The ground state's two gaps alone don't show whether spin–orbit coupling has inverted the bands.", "The ground state's values with spin–orbit coupling are our DFT code's without it, plus the changes that VASP finds in r²SCAN, since our DFT code can't add it with our PAW files that hold 4f electrons in the core.", "r²SCAN can choose the wrong magnetic order, or give one to a crystal that really has none."], "caution": "The crystal's structure or ground state is in some doubt; see the notes after the results.", "structure": {"cell": {"a": 11.834, "b": 8.061, "c": 7.486}, "sites": [["Sm", "8d", 0.1779, 0.0006, 0.0181], ["U", "4c", 0.4893, 0.25, 0.0749], ["S", "4c", 0.2153, 0.25, 0.2993], ["S", "4c", 0.3148, 0.25, 0.8272], ["S", "4c", 0.4995, 0.25, 0.4585], ["S", "8d", 0.0982, 0.0425, 0.6605]], "relaxed_in": "r²SCAN", "starting_structure": "a calculated one from the Materials Project"}, "values": {"band_gap_eV": 1.54, "gap_type": "direct", "valence_top_at": "Γ", "conduction_bottom_at": "Γ", "least_direct_gap_eV": 1.54, "band_gap_with_spin_orbit_eV": null}, "ground_state": {"method": "r²SCAN", "program": "our DFT code", "energy_above_hull_meV_per_atom": 0, "band_gap_eV": 0.23, "band_gap_with_spin_orbit_eV": 0.06, "magnetic_order_without_4f_moments": "ferromagnetic", "kind_of_order_is_decided_in_this_method": false}, "notes_on_the_results": {"notes": ["Both edges belong to the majority spin.", "The remaining notes are on the crystal's structure and ground state.", "The magnetic order is undecided, since the lowest states are too close to rank with confidence.", "The gap depends on the order: in r²SCAN and on the same k-points, another state, with opposed spins and no net moment, has a gap that is 0.10 eV wider."]}, "run_times": {"this_property": ["Our DFT code, HSE06 single point with band energies, 2 runs (32 atoms, 18 k-points, bands at 6 k-points, spin-polarised): 30 to 32 min each on 32 vCPUs (AMD EPYC).", "Our DFT code, PBEsol+U single point, 2 runs (32 atoms, 4 k-points, spin-polarised): 34 to 91 s each on 4 vCPUs (AMD EPYC).", "Our DFT code, PBEsol+U search for the lowest filling of the orbitals (32 atoms, 4 k-points, spin-polarised, light settings): 81 s on 4 vCPUs (AMD EPYC).", "Together these used 33 vCPU-hours."]}}